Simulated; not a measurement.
{"formula": "La4Cu3MoO12", "space_group": "P2_1/m", "property": "surface energy and band edges", "of": {"face": "(0 1 1)", "termination": "O, with 2 O at 0.18 Å and La2MoO at 1.25 Å beneath it as cut"}, "method": {"name": "r²SCAN on a slab, with HSE06 for the band edges that are marked so", "program": "dft", "known_error": "Magnets with a gap are untested, and on ten faces of other crystals ionisation energies were on average 0.8 eV too low in r²SCAN and 0.4 eV off in HSE06, and up to 1.7 and 1.1 too low."}, "notes": ["The slab was started in the crystal's magnetic order, and no other was tried at the face.", "The band edges are the crystal's own, and leave out the face's states in the gap.", "The moments are sizes, for each element's outermost atoms, however deep those lie. Each is within a sphere whose radius is about 0.4 of its atom's shortest bond, so a change in that bond at the face changes the value by that alone.", "The cut isn't flat, but goes round some atoms.", "The cut breaks 17.2 La–O (2.42 to 2.77 Å) bonds per nm², for the two new faces together.", "The slab's atoms weren't shaken in DFT, so any distortion that orders the orbitals at the face may have been missed. In our tests with a U on six faces whose ions have a choice of orbitals, shaking lowered two surface energies, by 12 and 23%.", "The slab is bare and stoichiometric. A learned potential (PET-OMat) chose its cut and starting positions, from which r²SCAN relaxed it, with its middle held. A reconstruction may have been missed.", "The remaining notes are on the crystal's structure and ground state.", "r²SCAN can choose the wrong magnetic order, or give one to a crystal that really has none."], "caution": "The crystal's structure or ground state is in some doubt; see the notes after the results.", "values": {"surface_energy_J_per_m2": 0.94, "ionisation_energy_eV": 5.85, "electron_affinity_eV": 4.91, "ionisation_energy_hse06_eV": 7.04, "electron_affinity_hse06_eV": 4.04, "gap_at_face_eV": 0.61, "filled_surface_states_above_valence_top_eV": 0.33, "tensile_surface_stress_averaged_over_directions_N_per_m": 0.7, "outer_atoms_move_out_from_slab_middle_A": {"O": -0.05}, "moment_within_spheres_of_topmost_atoms_μB": {"Cu": 0.49}, "their_moment_within_spheres_in_the_crystal_μB": {"Cu": 0.55}}, "structure": {"cell": {"a": 6.904, "b": 10.875, "c": 7.952, "beta": 90.02}, "sites": [["La", "4f", 0.2384, 0.0008, 0.1304], ["La", "4f", 0.2498, 0.5033, 0.6202], ["Cu", "2e", 0.1093, 0.25, 0.8376], ["Cu", "2e", 0.1104, 0.25, 0.4139], ["Cu", "2e", 0.5403, 0.25, 0.6335], ["Mo", "2e", 0.5816, 0.25, 0.1214], ["O", "2e", 0.2577, 0.25, 0.6259], ["O", "2e", 0.3175, 0.25, 0.1237], ["O", "2e", 0.7132, 0.25, 0.3192], ["O", "2e", 0.7132, 0.25, 0.9233], ["O", "4f", 0.0823, 0.0839, 0.8714], ["O", "4f", 0.0844, 0.0851, 0.3787], ["O", "4f", 0.4155, 0.5847, 0.3727], ["O", "4f", 0.4181, 0.5752, 0.8778]], "relaxed_in": "r²SCAN", "starting_structure": "a measured one from the Crystallography Open Database", "slab": {"atoms": 120, "thickness_A": 19.3, "surface_cell": {"a": 6.9, "b": 13.47, "gamma": 90.0}}}, "ground_state": {"method": "r²SCAN", "program": "dft", "energy_above_hull_meV_per_atom": 21, "magnetic_order": "antiferromagnetic", "kind_of_order_is_decided_in_this_method": false}, "notes_on_the_results": {"notes": ["The remaining notes are on the crystal's structure and ground state.", "The crystal's relaxation began in space group Pm with 40 atoms in the primitive cell, and ended within 0.03 Å of the higher symmetry of space group P2_1/m.", "The magnetic order is undecided, since the lowest states are too close to rank with confidence.", "A non-collinear magnetic order, of which none was calculated, is likely to be lower.", "Without a U, the gap in r²SCAN of a compound with moments on an open d shell can be several times too narrow."]}, "run_times": {"this_property": ["The learned potential PET-OMat, first guess at the structure, which DFT may not use (40 atoms): 11 s on 4 vCPUs (AMD EPYC).", "The learned potential PET-OMat, screening and relaxations of candidate slabs, 4 runs: from 2.6 min (at most 96 atoms, 1 face) to 8.8 min (at most 200 atoms, 6 faces) on 16 vCPUs (AMD EPYC), summing to 22 min.", "r²SCAN relaxation in a fixed cell, 10 runs (spin-polarised, cell with vacuum): from 2.7 min (80 atoms, 9 k-points, 6 steps) to 9.0 min (120 atoms, 12 k-points, 5 steps) on 16 vCPUs (AMD EPYC), summing to 55 min.", "r²SCAN single point, 18 runs (spin-polarised): from 62 s (40 atoms, 60 k-points) to 7.5 min (120 atoms, 15 k-points, cell with vacuum) on 16 vCPUs (AMD EPYC), summing to 53 min.", "r²SCAN single point with band energies, 7 runs (spin-polarised): from 23 s (40 atoms, 12 k-points, bands at 1 k-point) to 12 min (120 atoms, 15 k-points, bands at 17 k-points, cell with vacuum) on 16 vCPUs (AMD EPYC), summing to 47 min.", "HSE06 single point with band energies (40 atoms, 12 k-points, bands at 2 k-points, spin-polarised): 87 s on 32 vCPUs (AMD EPYC).", "HSE06 single point, 5 runs (80 atoms, 6 k-points, spin-polarised, cell with vacuum): 12 to 20 min each on 16 vCPUs (AMD EPYC), summing to 79 min.", "Together these used 69 vCPU-hours.", "These runs were for 5 cuts of its faces together."]}}